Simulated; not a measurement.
{"formula": "FeZrBr7", "space_group": "Pc", "property": "effective masses", "method": {"name": "r²SCAN+U+rVV10 without spin–orbit coupling or phonons, as the bare bands' conductivity masses, averaged over each edge's carriers at 300 K", "program": "The DFT code and BoltzTraP2 26.3.1"}, "notes": ["A carrier's mass is the harmonic mean over directions.", "The distance to the next band is the least at one k-point, among the states within 0.1 eV of the edge.", "The moments are held in their order, which a real crystal may have lost at 300 K. Another order, even of nearly the same energy, can halve or double a heavy mass.", "Values are capped at 50 mₑ. A heavier mass is only rough, and the interpolation's noise can make it far too light.", "These masses can depend strongly on the U, and with the same U two codes differed by a quarter in one of our tests. Real carriers in such a crystal may hop as small polarons, which are left out.", "The remaining notes are on the crystal's structure and ground state.", "In our tests on five chlorides and bromides, the gap in r²SCAN with a U was up to 1.5 eV too narrow.", "r²SCAN+U+rVV10 can choose the wrong magnetic order, or give one to a crystal that really has none."], "caution": "Some of these results are doubtful; see the notes after them.", "structure": {"cell": {"a": 6.732, "b": 6.294, "c": 15.191, "beta": 103.79}, "sites": [["Fe", "2a", 0, 0.1068, 0], ["Zr", "2a", 0.2978, 0.5278, 0.1478], ["Br", "2a", 0.0186, 0.2701, 0.4934], ["Br", "2a", 0.1598, 0.2336, 0.749], ["Br", "2a", 0.3281, 0.2618, 1.0027], ["Br", "2a", 0.5021, 0.2798, 0.2614], ["Br", "2a", 0.5762, 0.2483, 0.6141], ["Br", "2a", 0.7508, 0.2138, 0.8788], ["Br", "2a", 0.945, 0.2692, 0.1348]], "relaxed_in": "r²SCAN+U+rVV10 (U = 2.5 eV on Fe)", "starting_structure": "a calculated one from the Open Quantum Materials Database"}, "values": {"electron_mass_mₑ": 33, "electron_masses_by_direction_mₑ": {"along b": 11, "across that direction": "over 50"}, "electron_density_of_states_mass_mₑ": 14, "effective_density_of_conduction_states_at_300_K_per_cm3": 1.3e+21, "distance_to_the_next_conduction_band_of_its_spin_eV": 0.0, "hole_mass_mₑ": 15, "hole_masses_by_direction_mₑ": {"along b": 12, "at 4° from the normal to the bc plane": 15, "at 4° from c": 20}, "hole_density_of_states_mass_mₑ": 12, "effective_density_of_valence_states_at_300_K_per_cm3": 9.8e+20, "distance_to_the_next_valence_band_of_its_spin_eV": 0.0}, "ground_state": {"method": "r²SCAN+U+rVV10", "program": "dft", "energy_above_hull_meV_per_atom": 63, "magnetic_order": "antiferromagnetic"}, "notes_on_the_results": {"notes": ["Electrons: 11.3 mₑ along b and over 650 across that direction, with a harmonic mean of 32.9. Their density-of-states mass, with all bands and valleys, is 13.9 mₑ. Two bands of one spin meet at the edge, to within 5 meV.", "The magnetic cell is twice as large as the crystal's primitive cell. That folds the bands, so the next band can be the same one, brought from another wavevector.", "The remaining notes are on the crystal's structure and ground state.", "The crystal's relaxation moved far from the starting structure."], "on_the_method": {"known_error": "We have no test on magnets or on bands as narrow as its electrons' and holes', whose masses depend strongly on the functional and the U, and whose real carriers often hop as small polarons."}}, "run_times": {"this_property": ["r²SCAN+U+rVV10 single point with band energies, 8 runs (36 atoms, 32 k-points, spin-polarised): from 84 s (bands at 1 k-point) to 16 min (bands at 160 k-points) on 16 vCPUs (Intel Xeon), summing to 80 min.", "BoltzTraP2, band interpolation and Boltzmann transport (36 atoms, 56 bands, 130 irreducible k-points): 6 s on 4 vCPUs (Intel Xeon).", "Together these used 21 vCPU-hours."]}}